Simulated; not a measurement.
{"material": "amorphous Mg₀.₇Ta₀.₃O₁.₄₅ on monolayer MoS₂", "family": "amorphous insulators on monolayer channels", "design": {"channel": "MoS2", "host": "Mg", "guest": "Ta", "share": 0.3, "nitrogen": 0}, "what": "band alignment of amorphous Mg₀.₇Ta₀.₃O₁.₄₅ and monolayer MoS₂, as the mean of 16 stacks", "method": "A stack is periodic, with one perfect trigonal prismatic sheet of 12 formula units between the two faces of a film of the insulator. The film was melted and quenched alone by the learned potential PET-MAD, with every mass set to 25 u, and four hydrogens on each face, which extra anions balance (two H₂O in an oxide). Restraints kept it within 21 Å, the anions apart, and each hydrogen on an anion near its face. That potential, with D3's dispersion, laid the sheet on the film and set the stack's height. Then r²SCAN+rVV10 relaxed its atoms for up to about eight steps at Γ, and r²SCAN at one other k-point lined up the sheet and the film's middle by the potentials at their atoms. The insulator's edges are medians over 6 cells of the glass alone, which PET-MAD quenched and r²SCAN relaxed. They are from PBE0 with 1/ε∞ of exact exchange, in one snapshot of PET-MAD's zero-point and 300 K vibrations. The sheet is cut from the 2H crystal, as r²SCAN+rVV10 relaxes that. Its edges are the free sheet's in HSE06, each moved as spin–orbit coupling moves r²SCAN's. The code is our DFT code, but for the crystal, the spin–orbit shifts and the glass's ε∞, which are VASP's. The optical permittivity is from r²SCAN in VASP.", "check_against_measurements": {"summary": "This method failed its check, against 20 barriers for holes by photoemission on MoS₂ and WS₂ of one or more layers. A change of insulator was 1.31 eV off (root mean square), where 0.5 was allowed and predicting no change gives 1.28. The values were 1.0 eV off, and the worst, one each of TiO₂ and ZnO, 2.5 eV. Three changes of channel on silica were 0.95 eV off, against 0.57. Six conduction edges by internal photoemission were from 0.4 eV too low to 1.4 eV too high. These figures are from before hydrogen was tethered to the anions in the melt. The channel's gap, which the barrier for electrons subtracts, is unchecked, as are the density, the permittivity and the bonds.", "properties": {}}, "caveats": ["The barriers rest on the dipoles of the film's faces, which the potential and the assumed amount of hydrogen set, and the standard errors leave that out. The potential feels no long-range field, and nothing keeps a film unpolarised. So a stack's barriers are for the film's middle, between faces whose own can differ by 2 eV. An insulator that is grown on a sheet may meet it quite differently, and its screening of the sheet's gap isn't included.", "A stack has a gap if r²SCAN gives it over 0.3 eV at its one k-point. The others are averaged in, and the mean is unsound if they are the majority.", "By our own rule, a cell is partly crystallised if its cations' strongest Bragg peak is over half a perfect crystal's. Glassy ones have 0.15 to 0.4 of it, and some lie between.", "The hybrid's gaps of these glasses can miss those of real films by about 2 eV either way. Silica's is 9.9 eV against a measured 8.9 (Afanas'ev and Stesmans, 2000).", "The quick quench leaves defects in some films, such as molecules of water, or silicon with under four anions."], "percent_of_stacks_with_a_gap": 100.0, "channel_gap_ev": 2.088, "values": {"electron_barrier_ev": 2.733, "hole_barrier_ev": 1.422, "insulator_gap_ev": 6.243, "density_g_cm3": 5.196, "optical_permittivity": 3.3}, "standard_errors_of_sampling": {"electron_barrier_ev": 0.074, "hole_barrier_ev": 0.08, "insulator_gap_ev": 0.028, "density_g_cm3": 0.051, "optical_permittivity": 0.031}, "standard_deviation_between_stacks_ev": 0.266, "with_the_glass_edges_from": {"r2scan": {"electron_barrier_ev": 2.144, "hole_barrier_ev": 0.001}, "hse06": {"electron_barrier_ev": 2.38, "hole_barrier_ev": 0.76}, "dielectric_dependent_pbe0_at_rest": {"electron_barrier_ev": 2.905, "hole_barrier_ev": 1.47}}, "partly_crystallised_but_counted_with_the_rest": {"stacks": "0 of 16", "cells_of_the_glass": "0 of 6"}, "estimate_for_four_sheets": {"how": "No such stack was calculated. Four free sheets' edges are placed by the potentials at their outermost sheet's atoms, in the monolayer's line-up. They are from a 6×6 k-mesh, which can widen the gap by about 0.1 eV.", "electron_barrier_ev": 2.741, "hole_barrier_ev": 1.962, "channel_gap_ev": 1.541}, "definitions": "The barrier for holes is the channel's valence edge less the insulator's, and that for electrons is the insulator's conduction edge less the channel's. By our own rule, the glass's valence edge passes over one filled level for every 20 anions, which in oxides usually puts it 0.2 to 0.7 eV under the highest, and with nitrogen can put it further. Its conduction edge passes over up to as many empty levels that are spread over fewer than ten atoms.", "run_times": ["r²SCAN and HSE06 on the channel in our DFT code, 2 runs (3 to 12 atoms): 8 to 30 s each on 16 vCPUs (AMD EPYC, Intel Xeon).", "melt, quench and vibrations of the glass with PET-MAD, 6 runs (115 atoms): 2,219 to 2,625 s each on 4 vCPUs (AMD EPYC).", "r²SCAN relaxation of the glass in our DFT code, 6 runs (115 atoms): 159 to 523 s each on 16 vCPUs (AMD EPYC).", "levels of the glass in our DFT code, once with HSE06 and twice with dielectric-dependent PBE0, 6 runs (115 atoms): 299 to 588 s each on 16 vCPUs (AMD EPYC).", "melt and quench of the film with PET-MAD, 16 runs (142 atoms): 859 to 3,323 s each on 4 vCPUs (AMD EPYC, Intel Xeon).", "relaxation of the sheet on the film with PET-MAD and D3, 16 runs (178 atoms): 377 to 754 s each on 4 vCPUs (AMD EPYC, Intel Xeon).", "r²SCAN+rVV10 relaxation of the stack in our DFT code, 16 runs (178 atoms): 63 to 123 s each on 16 vCPUs (AMD EPYC)."]}